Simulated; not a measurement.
{"material": "ZrIr₂ on Si(111)", "family": "metallic compounds on silicon and germanium", "design": {"semiconductor": "Si", "face": "(111)", "contact": "ZrIr2"}, "name": "ZrIr₂ on Si(111)", "semiconductor": "Si", "semiconductor_face": "(111)", "contact": "ZrIr2", "contact_structure": "relaxed from COD 1522490", "contact_space_group": "Fd-3m", "spin": "none, so any magnetic order is left out", "terminating_element": null, "segregated_element": null, "method": "Periodic cells of alternating semiconductor and contact, each with two interfaces and its own orientation of the contact, which takes the strain. The learned potential PET-MAD chose each cell's endings and arrangement. Our DFT code then relaxed all but the semiconductor's middle in r²SCAN (PAW, 480 eV). A barrier joins r²SCAN's Fermi level to the bulk's HSE06 band edges through the electrostatic potential in that middle, with spin–orbit coupling in the valence edge. It and the interface energy are means of the cell's two interfaces. The interface energy is against the bulk semiconductor and the strained contact, whose strain energy is the learned potential's, at the chemical potentials given, which are in the middle of any range that is left free, and against the pure element for any added atoms. That with no reservoir has each cell at the potentials that favour it least, of those that the two crystals allow. A relaxation has settled once its forces are under 0.12 eV/Å and the next step promises under 0.03 eV, or once they are under 0.35 eV/Å and two steps have gained under 0.03 eV.", "check_against_measurements": {"summary": "This method failed its comparison with measurements on such contacts. Against published barriers of 12 compound contacts on Si and Ge, half of them sputtered nitrides and most with one reading, it was 0.30 eV off (root mean square). The difference between two contacts was 0.36 eV off, which is worse than the 0.26 eV of predicting none, and had the right sign in only 7 of 18 pairs that differ by 0.2 eV or more. Three of the nitrides, including the worst miss, had an amorphous layer at the interface, which the calculation lacks, but it fails without them too. SiGe and interface energies are unchecked. So these values are this method's, and aren't known to be a real contact's.", "properties": {}}, "notes": ["every interface is clean and at 0 K; the search lets the outer 3 to 4 Å of each crystal mix, which for a reactive metal can take up most or all of the contact, as that may be only 11 Å thick", "the search is short and can miss the lowest arrangement, and the barriers have no image lowering or band bending", "the k-mesh is shifted to leave out the zone's centre, so states at a band's very edge aren't sampled; a negative barrier means that the Fermi level lies in the band, and its size is rough", "VASP supplied the band edges' small steps from the k-mesh to the true extrema, and the spin–orbit shift"], "caution": "Some of these results are doubtful; see the notes after them.", "electron_barrier_eV": 0.53, "hole_barrier_eV": 0.59, "hse06_band_gap_eV": 1.12, "interface_energy_J_per_m2": -0.08, "interface_energy_with_no_reservoir_J_per_m2": 0.1, "values_are": "means over the cells", "cells_without_a_result": 0, "barrier_standard_error_eV": 0.1, "barrier_standard_error_is": "from the 0.14 eV by which such a contact's cells usually scatter", "chemical_potentials_against_the_elements_eV": {"Si": 0.0, "Zr": -1.12, "Ir": -0.56}, "cells": [{"contact_face": "(111)", "contact_strains_percent": [-2.5, -2.5], "area_angstrom2": 89.7, "formula": "Ir53Si112Zr25", "electron_barrier_eV": 0.53, "hole_barrier_eV": 0.59, "interface_energy_J_per_m2": -0.17, "rough_electron_barriers_at_the_semiconductors_upper_and_lower_faces_from_the_field_in_its_middle_eV": [0.41, 0.65], "depth_of_the_deepest_atom_whose_bonding_differs_from_the_bulks_angstrom": 4.0, "k_mesh": [4, 4, 1], "largest_force_eV_per_angstrom": 0.081, "relaxation_settled": true, "thickest_mixed_layer_angstrom": 2.0, "contact_atoms": 78, "contact_atoms_over_3.6_angstrom_from_the_semiconductors": 38, "structure_from_the_learned_potential": {"lattice_angstrom": [[-1.923, 9.993, 0.0], [-7.693, -6.662, 0.0], [-3.888, -2.598, 38.287]], "species": ["Zr", "Zr", "Zr", "Zr", "Ir", "Ir", "Ir", "Ir", "Zr", "Zr", "Zr", "Zr", "Ir", "Si", "Si", "Si", "Si", "Si", "Si", "Ir", "Ir", "Ir", "Ir", "Ir", "Ir", "Si", "Ir", "Si", "Si", "Si", "Si", "Si", "Si", "Si", "Si", "Si", "Si", "Si", "Si", "Si", "Si", "Si", "Si", "Si", "Si", "Si", "Si", "Si", "Si", "Si", "Si", "Si", "Si", "Si", "Si", "Si", "Si", "Si", "Si", "Si", "Si", "Si", "Si", "Si", "Si", "Si", "Si", "Si", "Si", "Si", "Si", "Si", "Si", "Si", "Si", "Si", "Si", "Si", "Si", "Si", "Si", "Si", "Si", "Si", "Si", "Si", "Si", "Si", "Si", "Si", "Si", "Si", "Si", "Si", "Si", "Si", "Si", "Si", "Si", "Si", "Si", "Si", "Si", "Si", "Si", "Si", "Si", "Si", "Si", "Si", "Si", "Si", "Si", "Si", "Si", "Si", "Si", "Si", "Si", "Si", "Si", "Si", "Si", "Si", "Si", "Zr", "Ir", "Si", "Ir", "Si", "Si", "Ir", "Ir", "Ir", "Ir", "Ir", "Ir", "Ir", "Si", "Si", "Si", "Si", "Zr", "Zr", "Zr", "Zr", "Ir", "Ir", "Ir", "Ir", "Zr", "Zr", "Zr", "Zr", "Ir", "Ir", "Ir", "Ir", "Ir", "Ir", "Ir", "Ir", "Ir", "Ir", "Ir", "Ir", "Zr", "Zr", "Zr", "Zr", "Ir", "Ir", "Ir", "Ir", "Zr", "Zr", "Zr", "Zr", "Ir", "Ir", "Ir", "Ir", "Ir", "Ir", "Ir", "Ir", "Ir", "Ir", "Ir", "Ir"], "cartesian_positions_angstrom": [[-0.922, 2.288, -13.867], [-4.612, -0.971, -13.878], [-1.854, 7.357, -13.883], [-5.584, 3.942, -13.836], [-4.595, 7.118, -13.256], [-8.409, 3.3, -13.134], [-3.617, 1.823, -13.043], [-7.436, -1.558, -13.021], [-5.661, -3.879, -13.1], [-2.754, 4.594, -12.825], [-6.551, 1.224, -12.803], [-1.762, -0.405, -12.587], [-5.316, 5.369, -11.467], [-7.76, -3.246, -11.267], [-7.111, 3.888, -11.191], [-8.477, -0.408, -11.209], [-3.502, -2.191, -11.073], [-8.995, 1.936, -11.079], [-5.968, -1.256, -11.022], [-4.049, 0.182, -10.851], [-3.058, 6.847, -10.927], [-5.084, 2.753, -10.762], [-2.19, 2.726, -10.756], [-7.552, -5.794, -10.65], [-5.557, -3.466, -10.407], [-3.507, 4.576, -10.126], [-6.784, 0.791, -10.104], [-2.02, 0.597, -9.821], [-3.72, 6.756, -8.519], [-5.711, 3.262, -8.439], [-3.944, -0.069, -8.384], [-1.939, 3.248, -8.369], [-7.603, -6.513, -8.332], [-7.755, -0.006, -8.148], [-5.815, -3.272, -8.119], [-3.84, 4.471, -7.528], [-3.785, -2.256, -7.506], [-7.585, 4.468, -7.475], [-1.931, 7.882, -7.472], [-5.768, 1.111, -7.457], [-7.783, -2.239, -7.434], [-1.938, 1.096, -7.404], [-7.693, -2.221, -5.104], [-1.923, 7.773, -5.104], [-5.77, 1.11, -5.104], [-7.693, 4.442, -5.104], [-1.923, 1.11, -5.104], [-3.846, 4.442, -5.104], [-3.846, -2.221, -5.104], [-5.77, -1.11, -4.318], [-7.693, 2.221, -4.318], [-3.846, 2.221, -4.318], [-5.77, 5.552, -4.318], [-7.693, -4.442, -4.318], [-1.923, 5.552, -4.318], [-1.923, -1.11, -4.318], [-5.77, -1.11, -1.963], [-7.693, 2.221, -1.963], [-3.846, 2.221, -1.963], [-5.77, 5.552, -1.963], [-7.693, -4.442, -1.963], [-1.923, 5.552, -1.963], [-1.923, -1.11, -1.963], [-3.846, 0.0, -1.178], [-5.77, 3.331, -1.178], [-1.923, 3.331, -1.178], [-3.846, 6.662, -1.178], [-5.77, -3.331, -1.178], [-7.693, 0.0, -1.178], [-1.923, 9.993, -1.178], [-3.846, 0.0, 1.178], [-5.77, 3.331, 1.178], [-1.923, 3.331, 1.178], [-3.846, 6.662, 1.178], [-5.77, -3.331, 1.178], [-7.693, 0.0, 1.178], [-1.923, 9.993, 1.178], [-1.923, 1.11, 1.963], [-3.846, 4.442, 1.963], [-7.693, -2.221, 1.963], [-1.923, 7.773, 1.963], [-3.846, -2.221, 1.963], [-5.77, 1.11, 1.963], [-7.693, 4.442, 1.963], [-1.923, 1.11, 4.318], [-3.846, 4.442, 4.318], [-7.693, -2.221, 4.318], [-1.923, 7.773, 4.318], [-3.846, -2.221, 4.318], [-5.77, 1.11, 4.318], [-7.693, 4.442, 4.318], [-7.693, -4.442, 5.104], [-1.923, 5.552, 5.104], [-5.77, -1.11, 5.104], [-7.693, 2.221, 5.104], [-1.923, -1.11, 5.104], [-3.846, 2.221, 5.104], [-5.77, 5.552, 5.104], [-3.832, 2.25, 7.361], [-7.69, 2.186, 7.442], [-1.905, -1.124, 7.454], [-5.831, 5.545, 7.474], [-7.696, -4.442, 7.478], [-1.909, 5.566, 7.532], [-5.839, -1.065, 7.559], [-3.822, 0.044, 8.118], [-3.903, 6.635, 8.2], [-5.76, 3.293, 8.194], [-9.581, 3.312, 8.228], [-1.936, 3.306, 8.252], [-5.812, -3.313, 8.324], [-7.756, 0.081, 8.497], [-3.636, 0.855, 10.27], [-5.127, 2.703, 10.375], [-4.159, 6.546, 10.51], [-9.217, 2.951, 10.508], [-2.254, 2.783, 10.528], [-6.022, -3.339, 10.718], [-8.015, 0.759, 10.9], [-3.958, 4.384, 11.492], [-2.574, 7.807, 11.602], [-4.019, -2.598, 11.747], [-7.482, -1.832, 11.881], [-6.49, -5.376, 11.921], [-4.532, -0.317, 12.031], [-1.697, 0.432, 12.487], [-1.841, 3.887, 12.521], [-5.934, 2.49, 12.629], [-6.685, 0.27, 12.776], [-3.048, 5.793, 13.248], [-5.799, -3.355, 13.374], [-4.358, 3.882, 13.935], [-2.995, 8.012, 13.932], [-4.074, 1.009, 13.973], [-7.752, -4.73, 13.951], [-7.058, 4.193, 13.914], [-5.472, 6.461, 13.996], [-7.511, -1.978, 14.357], [-8.459, 0.239, 14.369], [-9.043, 3.005, 14.398], [-3.411, -1.249, 14.463], [-2.35, 2.559, 14.448], [-6.412, 1.936, 15.462], [-2.532, 5.154, 15.906], [-1.685, 0.292, 16.024], [-5.558, -3.089, 16.081], [-5.535, 4.783, 16.215], [-9.153, 1.487, 16.292], [-0.847, 3.043, 16.331], [-4.703, -0.282, 16.269], [-4.499, 7.357, 16.916], [-3.756, 2.474, 16.949], [-8.344, 4.061, 16.994], [-7.415, -0.764, 17.039], [-5.986, 3.114, 18.261], [-2.087, 6.437, 18.295], [-4.748, -1.825, 18.412], [-0.896, 1.502, 18.503], [-6.767, 5.576, 18.594], [-2.899, 8.883, 18.534], [-5.718, 0.579, 18.682], [-1.979, 3.848, 18.588], [-4.266, 5.059, 18.621], [-8.088, 1.694, 18.762], [-3.187, 0.245, 18.372], [-7.083, -3.043, 18.535], [-4.625, 7.409, 20.118], [-8.47, 4.087, 20.149], [-3.697, 2.416, 20.121], [-7.56, -0.86, 20.203], [-6.421, 2.049, 20.766], [-2.604, 5.328, 20.708], [-5.546, -2.911, 20.685], [-1.842, 0.237, 20.673], [-5.6, 4.649, 21.22], [-1.778, 8.004, 21.295], [-4.667, -0.352, 21.241], [-0.818, 2.992, 21.235], [-6.919, 0.413, 22.78], [-3.047, 3.704, 22.768], [-5.927, -4.587, 22.601], [-2.083, -1.297, 22.825], [-7.81, 2.85, 22.955], [-3.977, 6.136, 22.838], [-6.834, -2.152, 22.918], [-3.038, 1.148, 22.881], [-5.266, 2.411, 23.132], [-1.42, 5.716, 23.089], [-4.318, -2.601, 23.076], [-0.444, 0.77, 22.908]]}, "structure_relaxed_in_r2scan": {"lattice_angstrom": [[-1.923, 9.993, 0.0], [-7.693, -6.662, 0.0], [-3.949, -2.614, 38.301]], "species": ["Zr", "Zr", "Zr", "Zr", "Ir", "Ir", "Ir", "Ir", "Zr", "Zr", "Zr", "Zr", "Ir", "Si", "Si", "Si", "Si", "Si", "Si", "Ir", "Ir", "Ir", "Ir", "Ir", "Ir", "Si", "Ir", "Si", "Si", "Si", "Si", "Si", "Si", "Si", "Si", "Si", "Si", "Si", "Si", "Si", "Si", "Si", "Si", "Si", "Si", "Si", "Si", "Si", "Si", "Si", "Si", "Si", "Si", "Si", "Si", "Si", "Si", "Si", "Si", "Si", "Si", "Si", "Si", "Si", "Si", "Si", "Si", "Si", "Si", "Si", "Si", "Si", "Si", "Si", "Si", "Si", "Si", "Si", "Si", "Si", "Si", "Si", "Si", "Si", "Si", "Si", "Si", "Si", "Si", "Si", "Si", "Si", "Si", "Si", "Si", "Si", "Si", "Si", "Si", "Si", "Si", "Si", "Si", "Si", "Si", "Si", "Si", "Si", "Si", "Si", "Si", "Si", "Si", "Si", "Si", "Si", "Si", "Si", "Si", "Si", "Si", "Si", "Si", "Si", "Si", "Zr", "Ir", "Si", "Ir", "Si", "Si", "Ir", "Ir", "Ir", "Ir", "Ir", "Ir", "Ir", "Si", "Si", "Si", "Si", "Zr", "Zr", "Zr", "Zr", "Ir", "Ir", "Ir", "Ir", "Zr", "Zr", "Zr", "Zr", "Ir", "Ir", "Ir", "Ir", "Ir", "Ir", "Ir", "Ir", "Ir", "Ir", "Ir", "Ir", "Zr", "Zr", "Zr", "Zr", "Ir", "Ir", "Ir", "Ir", "Zr", "Zr", "Zr", "Zr", "Ir", "Ir", "Ir", "Ir", "Ir", "Ir", "Ir", "Ir", "Ir", "Ir", "Ir", "Ir"], "cartesian_positions_angstrom": [[-0.946, 2.288, -13.841], [-4.655, -1.01, -13.856], [-1.78, 7.291, -13.869], [-5.523, 3.957, -13.86], [-4.616, 7.106, -13.308], [-8.408, 3.388, -13.169], [-3.62, 1.847, -13.065], [-7.415, -1.608, -12.94], [-5.664, -3.942, -13.134], [-2.725, 4.58, -12.83], [-6.55, 1.263, -12.766], [-1.751, -0.44, -12.628], [-5.334, 5.359, -11.501], [-7.713, -3.32, -11.246], [-7.107, 3.857, -11.201], [-8.474, -0.336, -11.223], [-3.464, -2.169, -11.103], [-9.062, 1.958, -11.173], [-5.947, -1.228, -10.992], [-4.021, 0.198, -10.884], [-3.08, 6.844, -10.937], [-5.09, 2.781, -10.727], [-2.172, 2.707, -10.76], [-7.516, -5.793, -10.627], [-5.489, -3.435, -10.41], [-3.468, 4.581, -10.165], [-6.777, 0.764, -10.047], [-1.996, 0.587, -9.846], [-3.75, 6.742, -8.505], [-5.707, 3.261, -8.425], [-3.955, -0.047, -8.395], [-1.966, 3.242, -8.368], [-7.621, -6.521, -8.302], [-7.785, -0.014, -8.122], [-5.835, -3.267, -8.142], [-3.852, 4.472, -7.509], [-3.796, -2.24, -7.519], [-7.594, 4.462, -7.476], [-1.961, 7.868, -7.466], [-5.77, 1.115, -7.457], [-7.798, -2.249, -7.434], [-1.965, 1.092, -7.405], [-7.693, -2.221, -5.104], [-1.923, 7.773, -5.104], [-5.77, 1.11, -5.104], [-7.693, 4.442, -5.104], [-1.923, 1.11, -5.104], [-3.846, 4.442, -5.104], [-3.846, -2.221, -5.104], [-5.77, -1.11, -4.318], [-7.693, 2.221, -4.318], [-3.846, 2.221, -4.318], [-5.77, 5.552, -4.318], [-7.693, -4.442, -4.318], [-1.923, 5.552, -4.318], [-1.923, -1.11, -4.318], [-5.77, -1.11, -1.963], [-7.693, 2.221, -1.963], [-3.846, 2.221, -1.963], [-5.77, 5.552, -1.963], [-7.693, -4.442, -1.963], [-1.923, 5.552, -1.963], [-1.923, -1.11, -1.963], [-3.846, 0.0, -1.178], [-5.77, 3.331, -1.178], [-1.923, 3.331, -1.178], [-3.846, 6.662, -1.178], [-5.77, -3.331, -1.178], [-7.693, 0.0, -1.178], [-1.923, 9.993, -1.178], [-3.846, 0.0, 1.178], [-5.77, 3.331, 1.178], [-1.923, 3.331, 1.178], [-3.846, 6.662, 1.178], [-5.77, -3.331, 1.178], [-7.693, 0.0, 1.178], [-1.923, 9.993, 1.178], [-1.923, 1.11, 1.963], [-3.846, 4.442, 1.963], [-7.693, -2.221, 1.963], [-1.923, 7.773, 1.963], [-3.846, -2.221, 1.963], [-5.77, 1.11, 1.963], [-7.693, 4.442, 1.963], [-1.923, 1.11, 4.318], [-3.846, 4.442, 4.318], [-7.693, -2.221, 4.318], [-1.923, 7.773, 4.318], [-3.846, -2.221, 4.318], [-5.77, 1.11, 4.318], [-7.693, 4.442, 4.318], [-7.693, -4.442, 5.104], [-1.923, 5.552, 5.104], [-5.77, -1.11, 5.104], [-7.693, 2.221, 5.104], [-1.923, -1.11, 5.104], [-3.846, 2.221, 5.104], [-5.77, 5.552, 5.104], [-3.819, 2.263, 7.362], [-7.68, 2.191, 7.438], [-1.89, -1.119, 7.46], [-5.822, 5.563, 7.471], [-7.68, -4.432, 7.474], [-1.892, 5.572, 7.53], [-5.827, -1.052, 7.552], [-3.807, 0.05, 8.114], [-3.886, 6.636, 8.208], [-5.752, 3.313, 8.185], [-9.567, 3.326, 8.228], [-1.915, 3.316, 8.256], [-5.8, -3.294, 8.326], [-7.738, 0.089, 8.492], [-3.676, 0.885, 10.257], [-5.167, 2.711, 10.374], [-4.145, 6.528, 10.522], [-9.148, 2.956, 10.508], [-2.222, 2.778, 10.536], [-6.014, -3.301, 10.709], [-7.991, 0.775, 10.877], [-3.947, 4.358, 11.521], [-2.565, 7.826, 11.586], [-3.984, -2.569, 11.746], [-7.464, -1.804, 11.876], [-6.484, -5.333, 11.91], [-4.538, -0.294, 12.013], [-1.684, 0.434, 12.491], [-1.806, 3.91, 12.527], [-5.963, 2.537, 12.634], [-6.691, 0.298, 12.784], [-3.062, 5.799, 13.243], [-5.787, -3.308, 13.356], [-4.357, 3.901, 13.929], [-3.002, 8.018, 13.926], [-4.093, 1.009, 13.984], [-7.757, -4.7, 13.923], [-7.075, 4.233, 13.9], [-5.468, 6.5, 13.979], [-7.476, -1.93, 14.36], [-8.466, 0.274, 14.372], [-9.038, 3.03, 14.397], [-3.414, -1.228, 14.456], [-2.366, 2.574, 14.433], [-6.392, 1.943, 15.434], [-2.546, 5.206, 15.877], [-1.687, 0.291, 15.998], [-5.544, -3.088, 16.056], [-5.552, 4.834, 16.231], [-9.2, 1.512, 16.302], [-0.895, 3.09, 16.321], [-4.754, -0.292, 16.273], [-4.499, 7.368, 16.886], [-3.709, 2.498, 16.942], [-8.323, 4.076, 16.989], [-7.434, -0.784, 17.038], [-6.016, 3.058, 18.194], [-2.149, 6.428, 18.278], [-4.704, -1.842, 18.439], [-0.899, 1.495, 18.463], [-6.626, 5.539, 18.744], [-2.875, 8.883, 18.63], [-5.692, 0.545, 18.722], [-1.782, 3.891, 18.758], [-4.171, 4.881, 18.535], [-8.08, 1.626, 18.736], [-3.165, 0.242, 18.301], [-6.942, -3.156, 18.409], [-4.601, 7.383, 20.131], [-8.475, 4.059, 20.16], [-3.716, 2.428, 20.13], [-7.578, -0.92, 20.216], [-6.44, 2.026, 20.762], [-2.706, 5.372, 20.738], [-5.641, -2.912, 20.693], [-1.892, 0.294, 20.65], [-5.631, 4.608, 21.228], [-1.784, 7.985, 21.252], [-4.695, -0.368, 21.238], [-0.891, 2.956, 21.266], [-7.055, 0.354, 22.724], [-3.19, 3.671, 22.729], [-6.004, -4.631, 22.551], [-2.225, -1.341, 22.693], [-7.774, 2.832, 22.98], [-4.029, 6.118, 22.922], [-6.889, -2.186, 22.972], [-2.989, 1.151, 22.904], [-5.298, 2.233, 23.162], [-1.512, 5.606, 23.128], [-4.412, -2.677, 23.119], [-0.467, 0.623, 22.886]]}}, {"contact_face": "(111)", "contact_strains_percent": [-2.5, -2.5], "area_angstrom2": 89.7, "formula": "Ir48Si109Zr26", "electron_barrier_eV": 0.54, "hole_barrier_eV": 0.58, "interface_energy_J_per_m2": 0.01, "depth_of_the_deepest_atom_whose_bonding_differs_from_the_bulks_angstrom": 3.9, "k_mesh": [4, 4, 1], "largest_force_eV_per_angstrom": 0.229, "relaxation_settled": true, "thickest_mixed_layer_angstrom": 3.3, "contact_atoms": 74, "contact_atoms_over_3.6_angstrom_from_the_semiconductors": 36, "structure_from_the_learned_potential": {"lattice_angstrom": [[-1.923, 9.993, 0.0], [-7.693, -6.662, 0.0], [4.487, -1.139, 36.614]], "species": ["Zr", "Zr", "Zr", "Zr", "Ir", "Ir", "Ir", "Ir", "Zr", "Zr", "Zr", "Zr", "Si", "Si", "Si", "Ir", "Si", "Si", "Ir", "Ir", "Si", "Ir", "Ir", "Ir", "Ir", "Ir", "Zr", "Ir", "Si", "Si", "Si", "Ir", "Si", "Si", "Si", "Si", "Zr", "Si", "Si", "Si", "Si", "Si", "Si", "Si", "Si", "Si", "Si", "Si", "Si", "Si", "Si", "Si", "Si", "Si", "Si", "Si", "Si", "Si", "Si", "Si", "Si", "Si", "Si", "Si", "Si", "Si", "Si", "Si", "Si", "Si", "Si", "Si", "Si", "Si", "Si", "Si", "Si", "Si", "Si", "Si", "Si", "Si", "Si", "Si", "Si", "Si", "Si", "Si", "Si", "Si", "Si", "Si", "Si", "Si", "Si", "Si", "Si", "Si", "Si", "Si", "Si", "Si", "Si", "Si", "Si", "Si", "Si", "Si", "Si", "Si", "Si", "Si", "Si", "Si", "Si", "Si", "Si", "Si", "Si", "Si", "Si", "Si", "Ir", "Si", "Si", "Si", "Si", "Ir", "Si", "Si", "Si", "Si", "Si", "Si", "Si", "Zr", "Zr", "Zr", "Zr", "Ir", "Ir", "Ir", "Ir", "Zr", "Zr", "Zr", "Zr", "Ir", "Ir", "Ir", "Ir", "Ir", "Ir", "Ir", "Ir", "Ir", "Ir", "Ir", "Ir", "Zr", "Zr", "Zr", "Zr", "Ir", "Ir", "Ir", "Ir", "Zr", "Zr", "Zr", "Zr", "Ir", "Ir", "Ir", "Ir", "Ir", "Ir", "Ir", "Ir", "Ir", "Ir", "Ir", "Ir"], "cartesian_positions_angstrom": [[-1.752, 2.637, -15.762], [-2.518, 7.685, -15.698], [-5.422, -0.647, -15.693], [-6.489, 4.264, -15.764], [-7.564, 1.601, -15.02], [-3.804, 4.908, -15.04], [-2.772, 0.035, -14.98], [-6.597, -3.539, -14.956], [-3.478, -2.925, -14.692], [-8.407, -1.226, -14.596], [-7.574, -6.283, -14.359], [-4.6, 2.098, -14.402], [-0.544, 2.918, -13.19], [-6.038, -2.084, -13.14], [-8.694, 1.27, -13.027], [-3.443, 8.611, -13.071], [-3.938, -0.489, -13.036], [-5.032, 4.719, -12.971], [-6.263, 0.283, -12.901], [-2.822, 3.653, -12.878], [-5.488, -4.69, -13.188], [-6.827, 3.044, -12.796], [-2.625, 6.238, -12.828], [-1.999, 1.174, -12.352], [-4.244, -3.14, -11.849], [-8.028, -1.813, -11.619], [-4.535, 2.44, -11.094], [-7.42, -6.06, -10.641], [-4.143, 6.849, -10.652], [-2.634, 4.848, -10.769], [-1.886, -0.592, -10.768], [-4.341, -0.243, -10.7], [-1.052, 2.686, -10.638], [-6.758, 0.167, -10.507], [-7.202, 2.89, -10.442], [-5.931, -2.15, -10.42], [-1.635, 7.604, -10.316], [-5.495, -4.604, -10.365], [-7.684, -6.523, -8.353], [-5.82, 3.287, -8.37], [-1.92, 3.264, -8.387], [-3.865, 0.01, -8.361], [-3.847, 6.688, -8.268], [-7.624, -0.006, -8.174], [-5.754, -3.264, -8.212], [-3.849, 4.423, -7.561], [-1.898, 7.846, -7.5], [-1.959, 1.093, -7.46], [-7.677, 4.457, -7.432], [-3.815, -2.154, -7.445], [-7.752, -2.242, -7.46], [-5.724, 1.124, -7.413], [-7.693, -2.221, -5.104], [-1.923, 7.773, -5.104], [-5.77, 1.11, -5.104], [-7.693, 4.442, -5.104], [-1.923, 1.11, -5.104], [-3.846, 4.442, -5.104], [-3.846, -2.221, -5.104], [-5.77, -1.11, -4.318], [-7.693, 2.221, -4.318], [-3.846, 2.221, -4.318], [-5.77, 5.552, -4.318], [-7.693, -4.442, -4.318], [-1.923, 5.552, -4.318], [-1.923, -1.11, -4.318], [-5.77, -1.11, -1.963], [-7.693, 2.221, -1.963], [-3.846, 2.221, -1.963], [-5.77, 5.552, -1.963], [-7.693, -4.442, -1.963], [-1.923, 5.552, -1.963], [-1.923, -1.11, -1.963], [-3.846, 0.0, -1.178], [-5.77, 3.331, -1.178], [-1.923, 3.331, -1.178], [-3.846, 6.662, -1.178], [-5.77, -3.331, -1.178], [-7.693, 0.0, -1.178], [-1.923, 9.993, -1.178], [-3.846, 0.0, 1.178], [-5.77, 3.331, 1.178], [-1.923, 3.331, 1.178], [-3.846, 6.662, 1.178], [-5.77, -3.331, 1.178], [-7.693, 0.0, 1.178], [-1.923, 9.993, 1.178], [-1.923, 1.11, 1.963], [-3.846, 4.442, 1.963], [-7.693, -2.221, 1.963], [-1.923, 7.773, 1.963], [-3.846, -2.221, 1.963], [-5.77, 1.11, 1.963], [-7.693, 4.442, 1.963], [-1.923, 1.11, 4.318], [-3.846, 4.442, 4.318], [-7.693, -2.221, 4.318], [-1.923, 7.773, 4.318], [-3.846, -2.221, 4.318], [-5.77, 1.11, 4.318], [-7.693, 4.442, 4.318], [-7.693, -4.442, 5.104], [-1.923, 5.552, 5.104], [-5.77, -1.11, 5.104], [-7.693, 2.221, 5.104], [-1.923, -1.11, 5.104], [-3.846, 2.221, 5.104], [-5.77, 5.552, 5.104], [-4.361, 2.038, 7.325], [-7.702, -4.39, 7.401], [-7.614, 2.202, 7.407], [-2.017, -1.142, 7.454], [-5.726, 5.496, 7.53], [-5.789, -1.18, 7.524], [-1.824, 5.57, 7.585], [-9.654, 3.325, 7.794], [-3.793, 6.658, 8.316], [-5.76, -3.438, 8.332], [-3.917, -0.062, 8.381], [-7.566, 0.071, 8.398], [-1.717, 3.39, 8.627], [-5.963, 3.383, 8.66], [-3.674, 2.293, 9.483], [0.022, 0.384, 9.985], [-7.06, 0.962, 10.648], [-5.95, -4.146, 10.7], [-3.629, 6.605, 10.704], [-7.237, 3.383, 10.773], [-6.36, -1.681, 10.792], [-8.212, -3.15, 10.785], [-4.233, 0.167, 10.814], [-3.191, 4.166, 10.929], [-2.161, 1.386, 11.042], [-1.589, 8.377, 11.048], [-5.46, 4.976, 11.088], [-4.01, -2.412, 12.207], [-1.159, 5.863, 12.267], [-4.91, 2.523, 12.379], [-7.686, -5.77, 12.588], [-5.953, -0.139, 12.536], [-1.933, 3.154, 12.701], [-3.202, 7.964, 12.694], [-6.962, 5.068, 12.911], [-6.821, -2.894, 13.519], [-2.921, 0.216, 13.484], [-7.738, 1.908, 13.477], [-4.021, 5.317, 13.586], [-4.86, -1.482, 14.721], [-2.008, 6.801, 14.741], [-6.056, 3.491, 14.844], [-1.264, 1.803, 14.934], [-2.211, 9.383, 14.901], [-5.079, 1.088, 14.9], [-1.24, 4.378, 15.122], [-6.075, 6.06, 15.214], [-7.179, -0.362, 15.113], [-3.486, 3.127, 15.058], [-2.373, -2.058, 15.244], [-6.377, -5.223, 15.197], [-3.851, 5.367, 16.704], [-7.788, 2.041, 16.61], [-2.991, 0.331, 16.636], [-6.755, -2.945, 16.682], [-0.273, 0.865, 17.178], [-4.089, -2.26, 17.237], [-1.14, 6.087, 17.183], [-5.041, 2.57, 17.139], [-1.944, 3.081, 17.686], [-5.859, -0.157, 17.75], [-2.952, 8.156, 17.766], [-6.757, 4.765, 17.712], [-8.657, 2.994, 19.152], [-5.044, 6.275, 19.26], [-7.904, -2.022, 19.173], [-3.869, 1.303, 19.15], [-6.987, -4.406, 19.266], [-3.1, -1.132, 19.456], [-7.924, 0.565, 19.48], [-4.057, 3.898, 19.25], [-1.347, 0.775, 19.636], [-5.349, -2.41, 19.585], [-2.466, 5.914, 19.534], [-6.143, 2.459, 19.658]]}, "structure_relaxed_in_r2scan": {"lattice_angstrom": [[-1.923, 9.993, 0.0], [-7.693, -6.662, 0.0], [4.505, -1.252, 36.685]], "species": ["Zr", "Zr", "Zr", "Zr", "Ir", "Ir", "Ir", "Ir", "Zr", "Zr", "Zr", "Zr", "Si", "Si", "Si", "Ir", "Si", "Si", "Ir", "Ir", "Si", "Ir", "Ir", "Ir", "Ir", "Ir", "Zr", "Ir", "Si", "Si", "Si", "Ir", "Si", "Si", "Si", "Si", "Zr", "Si", "Si", "Si", "Si", "Si", "Si", "Si", "Si", "Si", "Si", "Si", "Si", "Si", "Si", "Si", "Si", "Si", "Si", "Si", "Si", "Si", "Si", "Si", "Si", "Si", "Si", "Si", "Si", "Si", "Si", "Si", "Si", "Si", "Si", "Si", "Si", "Si", "Si", "Si", "Si", "Si", "Si", "Si", "Si", "Si", "Si", "Si", "Si", "Si", "Si", "Si", "Si", "Si", "Si", "Si", "Si", "Si", "Si", "Si", "Si", "Si", "Si", "Si", "Si", "Si", "Si", "Si", "Si", "Si", "Si", "Si", "Si", "Si", "Si", "Si", "Si", "Si", "Si", "Si", "Si", "Si", "Si", "Si", "Si", "Si", "Ir", "Si", "Si", "Si", "Si", "Ir", "Si", "Si", "Si", "Si", "Si", "Si", "Si", "Zr", "Zr", "Zr", "Zr", "Ir", "Ir", "Ir", "Ir", "Zr", "Zr", "Zr", "Zr", "Ir", "Ir", "Ir", "Ir", "Ir", "Ir", "Ir", "Ir", "Ir", "Ir", "Ir", "Ir", "Zr", "Zr", "Zr", "Zr", "Ir", "Ir", "Ir", "Ir", "Zr", "Zr", "Zr", "Zr", "Ir", "Ir", "Ir", "Ir", "Ir", "Ir", "Ir", "Ir", "Ir", "Ir", "Ir", "Ir"], "cartesian_positions_angstrom": [[-1.786, 2.732, -15.84], [-2.554, 7.738, -15.769], [-5.488, -0.59, -15.736], [-6.467, 4.358, -15.865], [-7.588, 1.653, -15.034], [-3.745, 4.997, -15.11], [-2.819, 0.094, -15.054], [-6.699, -3.394, -15.021], [-3.512, -2.848, -14.737], [-8.442, -1.113, -14.581], [-7.602, -6.183, -14.479], [-4.646, 2.126, -14.459], [-0.612, 3.022, -13.221], [-6.065, -1.979, -13.16], [-8.759, 1.398, -13.035], [-3.489, 8.651, -13.151], [-3.962, -0.409, -13.077], [-5.029, 4.785, -13.117], [-6.252, 0.388, -12.878], [-2.924, 3.654, -12.924], [-5.37, -4.545, -13.518], [-6.918, 3.212, -12.736], [-2.623, 6.28, -12.803], [-1.984, 1.226, -12.348], [-4.27, -3.114, -11.892], [-7.978, -1.84, -11.57], [-4.562, 2.452, -11.146], [-7.456, -6.182, -10.62], [-4.171, 6.887, -10.714], [-2.614, 4.798, -10.789], [-1.903, -0.618, -10.819], [-4.339, -0.202, -10.704], [-0.976, 2.626, -10.652], [-6.767, 0.045, -10.471], [-7.288, 2.605, -10.429], [-5.882, -2.29, -10.384], [-1.667, 7.461, -10.249], [-5.458, -5.017, -11.136], [-7.684, -6.556, -8.327], [-5.827, 3.271, -8.411], [-1.89, 3.235, -8.41], [-3.859, -0.013, -8.362], [-3.85, 6.648, -8.296], [-7.611, -0.031, -8.141], [-5.772, -3.252, -8.21], [-3.83, 4.386, -7.574], [-1.897, 7.831, -7.468], [-1.957, 1.067, -7.46], [-7.667, 4.467, -7.476], [-3.82, -2.178, -7.442], [-7.738, -2.261, -7.431], [-5.711, 1.118, -7.418], [-7.693, -2.221, -5.104], [-1.923, 7.773, -5.104], [-5.77, 1.11, -5.104], [-7.693, 4.442, -5.104], [-1.923, 1.11, -5.104], [-3.846, 4.442, -5.104], [-3.846, -2.221, -5.104], [-5.77, -1.11, -4.318], [-7.693, 2.221, -4.318], [-3.846, 2.221, -4.318], [-5.77, 5.552, -4.318], [-7.693, -4.442, -4.318], [-1.923, 5.552, -4.318], [-1.923, -1.11, -4.318], [-5.77, -1.11, -1.963], [-7.693, 2.221, -1.963], [-3.846, 2.221, -1.963], [-5.77, 5.552, -1.963], [-7.693, -4.442, -1.963], [-1.923, 5.552, -1.963], [-1.923, -1.11, -1.963], [-3.846, 0.0, -1.178], [-5.77, 3.331, -1.178], [-1.923, 3.331, -1.178], [-3.846, 6.662, -1.178], [-5.77, -3.331, -1.178], [-7.693, 0.0, -1.178], [-1.923, 9.993, -1.178], [-3.846, 0.0, 1.178], [-5.77, 3.331, 1.178], [-1.923, 3.331, 1.178], [-3.846, 6.662, 1.178], [-5.77, -3.331, 1.178], [-7.693, 0.0, 1.178], [-1.923, 9.993, 1.178], [-1.923, 1.11, 1.963], [-3.846, 4.442, 1.963], [-7.693, -2.221, 1.963], [-1.923, 7.773, 1.963], [-3.846, -2.221, 1.963], [-5.77, 1.11, 1.963], [-7.693, 4.442, 1.963], [-1.923, 1.11, 4.318], [-3.846, 4.442, 4.318], [-7.693, -2.221, 4.318], [-1.923, 7.773, 4.318], [-3.846, -2.221, 4.318], [-5.77, 1.11, 4.318], [-7.693, 4.442, 4.318], [-7.693, -4.442, 5.104], [-1.923, 5.552, 5.104], [-5.77, -1.11, 5.104], [-7.693, 2.221, 5.104], [-1.923, -1.11, 5.104], [-3.846, 2.221, 5.104], [-5.77, 5.552, 5.104], [-4.321, 2.029, 7.328], [-7.695, -4.382, 7.395], [-7.615, 2.199, 7.419], [-2.002, -1.14, 7.444], [-5.693, 5.503, 7.525], [-5.782, -1.193, 7.532], [-1.812, 5.551, 7.59], [-9.642, 3.333, 7.79], [-3.76, 6.672, 8.327], [-5.733, -3.456, 8.342], [-3.906, -0.073, 8.351], [-7.56, 0.059, 8.421], [-1.728, 3.37, 8.612], [-5.935, 3.388, 8.623], [-3.664, 2.238, 9.483], [0.016, 0.353, 9.991], [-7.079, 0.949, 10.67], [-5.959, -4.189, 10.685], [-3.661, 6.583, 10.72], [-7.217, 3.362, 10.745], [-6.346, -1.731, 10.873], [-8.218, -3.15, 10.749], [-4.184, 0.06, 10.831], [-3.176, 4.151, 10.92], [-2.165, 1.327, 11.062], [-1.584, 8.358, 11.056], [-5.434, 4.946, 11.105], [-4.012, -2.486, 12.293], [-1.156, 5.829, 12.375], [-4.903, 2.462, 12.314], [-7.698, -5.83, 12.603], [-5.975, -0.126, 12.572], [-1.957, 3.112, 12.698], [-3.186, 7.931, 12.712], [-6.972, 4.958, 12.911], [-6.809, -2.964, 13.537], [-2.952, 0.225, 13.502], [-7.737, 1.914, 13.501], [-3.994, 5.241, 13.63], [-4.888, -1.518, 14.728], [-2.039, 6.775, 14.792], [-5.972, 3.453, 14.831], [-1.166, 1.786, 14.915], [-2.249, 9.334, 14.934], [-5.095, 1.034, 15.006], [-1.237, 4.358, 15.076], [-6.092, 6.029, 15.172], [-7.202, -0.383, 15.158], [-3.434, 3.032, 15.135], [-2.402, -2.091, 15.249], [-6.324, -5.346, 15.254], [-3.867, 5.333, 16.744], [-7.786, 2.01, 16.639], [-2.985, 0.295, 16.664], [-6.779, -2.998, 16.709], [-0.286, 0.86, 17.21], [-4.109, -2.308, 17.219], [-1.163, 6.002, 17.196], [-5.024, 2.58, 17.184], [-1.97, 3.054, 17.673], [-5.858, -0.179, 17.724], [-2.959, 8.129, 17.776], [-6.758, 4.74, 17.695], [-8.625, 2.997, 19.145], [-4.985, 6.277, 19.192], [-7.839, -2.018, 19.163], [-3.845, 1.309, 19.194], [-7.042, -4.42, 19.321], [-3.141, -1.131, 19.409], [-7.961, 0.576, 19.437], [-4.088, 3.875, 19.309], [-1.334, 0.695, 19.685], [-5.305, -2.495, 19.592], [-2.434, 5.837, 19.569], [-6.134, 2.391, 19.695]]}}], "notes_on_the_results": {"notes": ["in all of its cells the two crystals have mixed, so the interface isn't abrupt: the barrier there is that of the mixed layer found, and not of the contact's own crystal and face, and the interface energy includes the heat of that reaction, as far as this thin cell and short search let it go", "the search could add or remove atoms at the chemical potentials given, as if from a reservoir, and the interface energy includes what that gained; had the two crystals been their only source, with pure elements left over, the same cells would give 0.10 J/m², or less if those elements reacted in turn"]}, "run_times": ["structure search with the learned potential PET-MAD, 2 runs (183 to 190 atoms): 1,022 to 1,377 s each on 16 vCPUs (AMD EPYC).", "r²SCAN relaxation in our DFT code, 2 runs (183 to 190 atoms): 431 to 457 s each on 16 vCPUs (AMD EPYC).", "r²SCAN single point in our DFT code (190 atoms): 692 s on 60 vCPUs (AMD EPYC).", "r²SCAN single point in our DFT code (183 atoms): 257 s on 16 vCPUs (AMD EPYC)."]}